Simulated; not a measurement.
{"material": "Pm-3n Nb₃Sn(100) on Pm-3n W(100)", "family": "joints between two conductors", "design": {"substrate": "W Pm-3n", "film": "Nb3Sn", "fit": 1}, "method": "One abrupt interface between two stoichiometric slabs in vacuum, at 0 K, with the film strained to the substrate. Indices are on the axes of each space group's standard setting. Each crystal was relaxed beforehand in r²SCAN+rVV10 in VASP. The learned potential PET-MAD ranked its faces and endings, and with D3 chose the arrangement, and but for magnetic metals and some other magnets set the film's thinning and inner displacements and each slab's far face, which DFT holds as they are. r²SCAN+rVV10 in our DFT code (PAW, 480 eV, dipole correction) relaxed up to 6 Å on each side of the interface, and the same atoms of each slab alone, for up to three pairs of endings. The values are those of the pair with the highest work of separation less the cost of its two cuts, which is the potential's less what the bare slabs gain in DFT.", "check_against_measurements": {"summary": "The works were compared with published values for 30 pairs. The 6 pairs of solid elements, whose values rest on estimated surface energies, were 0.27 J/m² off (root mean square), but the 24 of a metal on a carbide, nitride or boride, mostly measured as liquid drops and then raised by 28% (the median by which the solid metals' calculated surface energies exceed their liquids' measured surface tensions), were 1.3 J/m² too high on average, and their differences hardly beat predicting none (1.15 against 1.26 J/m²). The work functions of 41 faces, nearly all of elements, were 0.31 eV off, and 0.11 eV too low on average. Works between other compounds, and the distance, are unchecked. About a fifth of the library was added after this comparison: most of its magnets, ordered alloys and semimetals, every crystal of over 24 atoms, and those with Pr, Nd or a noble gas.", "properties": {"work of separation": {"bar": "missed, with an error in a change of 1.18 J/m², against a bar of 0.45 and 1.44 for predicting no change", "least_change_taken_as_resolved": "1.45 J/m²"}, "contact potential": {"bar": "missed, with an error in a change of 0.41 eV, against a bar of 0.30 and 0.82 for predicting no change", "least_change_taken_as_resolved": "0.45 eV"}}}, "warnings": ["Nothing tests how far the two crystals would react in time, or whether this interface could be grown. Other faces, endings or oxygen contents can give very different values."], "substrate": {"formula": "W", "space_group": "Pm-3n", "lattice_lengths_A": [5.037, 5.037, 5.037], "face": "(100)", "cells_in_the_ending": 1, "outer_planes_before_relaxing": "W₃, W at 1.3 Å, W₃ at 2.5 Å", "bare_work_function_eV": 5.13}, "film": {"formula": "Nb3Sn", "space_group": "Pm-3n", "lattice_lengths_A": [5.291, 5.291, 5.291], "face": "(100)", "cells_in_the_ending": 1, "outer_planes_before_relaxing": "Nb, Nb₂Sn at 1.3 Å, Nb at 2.6 Å", "on_the_relaxed_bare_face": "each element's outermost atom lies at a depth of 0.0 Å for Nb and 1.2 Å for Sn", "note": "The lattice lengths are the unstrained crystal's, and the bare levels the strained film's.", "bare_work_function_eV": 3.55}, "fit": "1 cell of Nb₃Sn(100) on 1 of W(100), with [010] along [010], in 25.4 Å² and 40 atoms; the film is strained by −4.8% and −4.8% in the plane and +3.7% along its normal", "values": {"work_of_separation_J_per_m2": 6.56, "shortest_distance_across_A": 2.53, "contact_potential_eV": -1.57}, "standard_errors": {}, "definitions": {"work_of_separation_J_per_m2": "The energy to part the interface into two relaxed slabs, with the film still strained.", "shortest_distance_across_A": "The shortest distance between an atom of the substrate and one of the film.", "contact_potential_eV": "The film's work function less the substrate's, on the bare faces that join."}, "search": ["the learned potential PET-MAD, with D3's dispersion, relaxed 64 placings of 4 pairs of endings, and has a work of separation of 6.71 J/m² for this one", "W ends, before relaxing and in one cell of its face, in W₃, W at 1.3 Å, W₃ at 2.5 Å", "Nb₃Sn ends, before relaxing and in one cell of its face, in Nb, Nb₂Sn at 1.3 Å, Nb at 2.6 Å"], "other_endings": ["in the same DFT with W ending in W, W₃ at 1.3 Å, W at 2.5 Å and Nb₃Sn ending in Nb₂Sn, Nb at 1.3 Å, Nb₂Sn at 2.6 Å, which ranks 0.82 J/m² behind: contact potential −0.23 eV and work of separation 5.71 J/m², with a bare work function of 4.40 eV for W, a bare work function of 4.17 eV for Nb₃Sn and Nb–W nearest across (its joined cell's furthest atom, of Sn, moved 0.04 Å)", "in the same DFT with Nb₃Sn ending in Nb₂Sn, Nb at 1.3 Å, Nb₂Sn at 2.6 Å, which ranks 1.47 J/m² behind: contact potential −0.96 eV and work of separation 5.08 J/m², with a bare work function of 4.17 eV for Nb₃Sn and Sn–W nearest across (its joined cell's furthest atom, of W, moved 0.35 Å)"], "bonding": "shortest distance across 2.53 Å (Nb–W, the film's atom first); contacts within 1.17 times their covalent radii and 0.7 Å of both atoms' shortest: Nb–W 51.2 per nm² at 2.53–3.20 Å, Sn–W 7.9 per nm² at 2.99 Å", "structure": {"cell_A": [[5.037, 0.0, 0.0], [0.0, 5.037, 0.0], [0.0, 0.0, 38.4]], "symbols": "W W W W W W W W W W W W W W W W W W W W Nb Nb Sn Nb Nb Nb Sn Nb Nb Nb Sn Nb Nb Nb Sn Nb Nb Nb Sn Nb", "substrate_atoms": 20, "positions_from_the_learned_potential_A": [[5.03, 2.52, 6.76], [0.0, 5.04, 7.73], [2.52, 1.25, 7.97], [2.52, 3.79, 7.97], [5.04, 2.52, 9.14], [2.52, 2.52, 10.41], [1.25, 5.04, 10.39], [3.79, 5.04, 10.39], [0.0, 2.52, 11.68], [0.0, 0.0, 12.92], [2.52, 1.26, 12.92], [2.52, 3.78, 12.92], [0.0, 2.52, 14.18], [2.52, 2.52, 15.44], [1.26, 0.0, 15.43], [3.78, 5.04, 15.44], [5.04, 2.52, 16.7], [5.04, 0.0, 17.96], [2.52, 1.26, 17.93], [2.52, 3.78, 17.93], [3.85, 0.01, 31.35], [1.18, 0.01, 31.35], [2.52, 2.53, 31.64], [5.04, 2.54, 30.23], [2.52, 1.3, 28.84], [2.52, 3.76, 28.84], [5.03, 0.02, 28.72], [5.04, 2.53, 27.44], [3.81, 0.01, 26.07], [1.23, 0.01, 26.07], [2.52, 2.53, 26.07], [5.04, 2.53, 24.72], [2.52, 1.3, 23.35], [2.52, 3.76, 23.35], [5.04, 0.01, 23.33], [0.0, 2.53, 21.97], [3.81, 0.01, 20.56], [1.23, 0.01, 20.56], [2.52, 2.53, 20.64], [0.0, 2.52, 19.23]], "relaxed_positions_A": [[5.03, 2.52, 6.76], [0.0, 5.04, 7.73], [2.52, 1.25, 7.97], [2.52, 3.79, 7.97], [5.04, 2.52, 9.14], [2.52, 2.52, 10.41], [1.25, 5.04, 10.39], [3.79, 5.04, 10.39], [0.0, 2.52, 11.68], [0.0, 0.0, 12.92], [2.52, 1.26, 12.92], [2.52, 3.78, 12.92], [0.0, 2.52, 14.2], [2.52, 2.52, 15.44], [1.26, 0.0, 15.46], [3.78, 5.04, 15.46], [5.04, 2.52, 16.69], [5.04, 0.0, 17.99], [2.52, 1.26, 17.95], [2.52, 3.78, 17.95], [3.85, 0.01, 31.39], [1.18, 0.01, 31.39], [2.52, 2.53, 31.68], [5.04, 2.53, 30.27], [2.52, 1.3, 28.88], [2.52, 3.76, 28.88], [5.03, 0.01, 28.76], [5.04, 2.53, 27.48], [3.81, 0.01, 26.11], [1.23, 0.01, 26.11], [2.52, 2.53, 26.11], [5.04, 2.52, 24.75], [2.52, 1.31, 23.39], [2.52, 3.74, 23.39], [5.04, 0.0, 23.36], [-0.0, 2.52, 21.97], [3.82, 0.0, 20.59], [1.21, 0.0, 20.58], [2.52, 2.52, 20.66], [0.0, 2.52, 19.23]], "largest_force_eV_per_A": 0.021}, "run_times": ["structure search with the learned potential PET-MAD and D3 (40 atoms): 133 s on 16 vCPUs (AMD EPYC).", "r²SCAN+rVV10 relaxation of a slab in our DFT code, 7 runs (20 to 40 atoms): 30 to 139 s each on 16 vCPUs (AMD EPYC, Intel Xeon).", "r²SCAN+rVV10 single point of a slab in our DFT code, 7 runs (20 to 40 atoms): 15 to 127 s each on 16 vCPUs (AMD EPYC, Intel Xeon)."]}